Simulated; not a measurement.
{"formula": "Ba2Cu2FeO6", "space_group": "C2/m", "property": "magnetocrystalline anisotropy and orbital moments", "method": {"name": "r²SCAN with spin–orbit coupling, by second variation with a local stand-in for r²SCAN's exchange–correlation kernel in the spins' response", "program": "dft", "known_error": "On 20 ferromagnetic metals in our tests, given their measured structures and orders, it had the measured easy direction for 15 and the anisotropy constant within a factor of two for 10, but another order can reverse its sign."}, "notes": ["The finest k-mesh has 2,352 points, with 93 empty bands and a smearing of 0.1 eV.", "An element's sites are numbered as they come in the structure.", "The remaining notes are on the crystal's structure and ground state.", "r²SCAN+U can choose the wrong magnetic order, or give one to a crystal that really has none.", "With a U, an order of the d orbitals can distort a crystal far more than it really does."], "caution": "The crystal's structure or ground state is in some doubt; see the notes after the results.", "structure": {"cell": {"a": 10.198, "b": 5.725, "c": 6.695, "beta": 128.44}, "sites": [["Ba", "4i", 0.236, 0, 0.6752], ["Cu", "4i", 0.4047, 0, 0.249], ["Fe", "2a", 0, 0, 0], ["O", "4i", 0.2407, 0, 0.2824], ["O", "8j", 0.0165, 0.2374, 0.8007]], "relaxed_in": "r²SCAN+U (U = 3 eV on Cu and 2.5 eV on Fe)", "starting_structure": "a calculated one from the Alexandria database"}, "values": {"anisotropy_constant_MJ_per_m3": null}, "ground_state": {"method": "r²SCAN+U", "program": "dft", "energy_above_hull_meV_per_atom": 148, "magnetic_order": "ferrimagnetic"}, "notes_on_the_results": {"notes": ["None of the figures below is given as a value, since it is an oxide or a halide that comes out as a metal, which is often false and then spoils the anisotropy.", "Spin–orbit coupling is added to the collinear state by second variation. In r²SCAN the spin moments within atomic spheres are Cu −0.48, Fe 3.31, O2 −0.10, O1 −0.10 μB. This calculation leaves out the U, so its moments and gap differ from the ground state's. The net spin moment gives μ₀M = 0.15 T. The magnetic atoms are taken to be those of Cu and Fe.", "The easiest direction comes out as [0.48 0 1]. Spins along b cost 0.293 meV per magnetic atom more, and along [1 0 −0.31], the hardest, 0.348. The barrier between the first two is K = 0.92 MJ/m³, to within about 0.04 from the k-points and their smearing.", "Orbital moments within atomic spheres, in second variation, with the spins along [0.48 0 1] and then along b, and positive where parallel to the atom's spin: Cu 0.109 and 0.030; Fe 0.008 and 0.004; O2 −0.008 and 0.001; O1 −0.006 and −0.005 μB.", "In the calculated order, spins are parallel out to 2.64 Å, and opposed in all of the Cu–Fe pairs at 3.35 Å and in all at 3.73 Å. The real crystal's pattern can be another.", "The remaining notes are on the crystal's structure and ground state.", "The crystal's relaxation began in space group R-3m with 11 atoms in the primitive cell, and didn't keep that symmetry.", "The crystal comes out as a metal with its U, which suits insulators: a U favours moments, and an order of charges or orbitals that would open a gap can be missed."]}, "run_times": {"this_property": ["r²SCAN single point with force-theorem magnetic anisotropy, 2 runs (11 atoms, 294 k-points, spin-polarised): 49 s and 2.5 min (2,352-point k-mesh for the non-self-consistent bands) on 16 vCPUs (AMD EPYC).", "pymatgen, Ewald sums of magnetic dipoles: 1 s on 4 vCPUs (AMD EPYC).", "Together these used 53 vCPU-minutes."]}}